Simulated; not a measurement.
{"formula": "Cs2Ac2PaS6", "space_group": "C2/m", "property": "effective masses", "method": {"name": "r²SCAN+rVV10 without spin–orbit coupling or phonons, as the bare bands' conductivity masses, averaged over each edge's carriers at 300 K", "program": "The DFT code and BoltzTraP2 26.3.1"}, "notes": ["A carrier's mass is the harmonic mean over directions.", "The distance to the next band is the least at one k-point, among the states within 0.1 eV of the edge.", "A density-of-states mass is that of one band with both spins which would hold as many carriers.", "The moments are held in their order, which a real crystal may have lost at 300 K. Another order, even of nearly the same energy, can halve or double a heavy mass.", "Values are capped at 50 mₑ. A heavier mass is only rough, and the interpolation's noise can make it far too light.", "In reality an actinide's 5f bands are much changed by spin–orbit coupling and by correlation, which are left out, so the figures for any edge that is made of them are only a rough guide.", "Coordinates of k are in the reciprocal axes of the conventional cell.", "The remaining notes are on the crystal's structure and ground state.", "Few compounds of Pa have been made, so a missing competing phase is likelier than usual.", "A partly filled 5f shell has several states in r²SCAN, and a calculation can end in one that is up to 0.1 eV per atom above the lowest, with another gap and another ranking of the magnetic orders.", "r²SCAN puts the filled 5f levels of protactinium too high and the empty ones too low, so the real gap may be much wider than r²SCAN's.", "With spin–orbit coupling a gap in r²SCAN+rVV10 is usually too narrow, so it needn't be nearer the real one than the gap without.", "r²SCAN+rVV10 can choose the wrong magnetic order, or give one to a crystal that really has none."], "caution": "Some of these results are doubtful; see the notes after them.", "structure": {"cell": {"a": 7.528, "b": 12.892, "c": 8.509, "beta": 107.23}, "sites": [["Cs", "4g", 0, 0.1706, 0], ["Ac", "4h", 0, 0.3347, 0.5], ["Pa", "2c", 0, 0, 0.5], ["S", "4i", 0.2434, 0, 0.3146], ["S", "8j", 0.2165, 0.1566, 0.6842]], "relaxed_in": "r²SCAN+rVV10", "starting_structure": "a calculated one from the Alexandria database"}, "values": {"electron_mass_mₑ": 2.6, "electron_masses_by_direction_mₑ": {"at 19° from the normal to the bc plane": 1.8, "along b": 3.1, "at 19° from c": 3.6}, "electron_density_of_states_mass_mₑ": 2.2, "effective_density_of_conduction_states_at_300_K_per_cm3": 8.3e+19, "conduction_bottom_at": "zone-boundary point k = (0, 1, 0)", "distance_to_the_next_conduction_band_of_its_spin_eV": 0.0, "distance_to_the_conduction_bottom_of_the_other_spin_eV": 0.08, "hole_mass_mₑ": "over 50", "hole_masses_by_direction_mₑ": {"along a": 45, "along b": "over 50", "normal to the ab plane": "over 50"}, "hole_density_of_states_mass_mₑ": 11, "effective_density_of_valence_states_at_300_K_per_cm3": 9.5e+20, "valence_top_at": "Γ", "distance_to_the_next_valence_band_of_its_spin_eV": 2.23, "distance_to_the_valence_top_of_the_other_spin_eV": 2.27}, "ground_state": {"method": "r²SCAN+rVV10", "program": "dft", "energy_above_hull_meV_per_atom": 53, "magnetic_order": "ferromagnetic", "kind_of_order_is_decided_in_this_method": false}, "notes_on_the_results": {"notes": ["Holes, whose edge lies at Γ: 44.6 mₑ along a, 67 along b and 960 normal to the ab plane, with a harmonic mean of 78. Their density-of-states mass, that of one band with both spins which would hold as many carriers as all their valleys do, is 11.2 mₑ. At the edge's own wavevector, the next band of its spin lies 2.31 eV lower. Among the states within 0.1 eV of the edge, that vertical distance falls to about 2.23 eV. The other spin's edge lies about 2.27 eV lower.", "HSE06 puts the valence top at zone-boundary point k = (0, 1, 0), so the holes' masses may differ from these.", "The gap of these bands, 0.84 eV, is well under HSE06's, 2.17, so their edges may be other states than the real ones, or have other shapes.", "The remaining notes are on the crystal's structure and ground state.", "The ground state's moments on protactinium are the spins alone, without the orbital moments that spin–orbit coupling brings. The real moments on protactinium, and their order, may be quite different, or they may vanish.", "The magnetic order is undecided, since the lowest states are too close to rank with confidence. The spins lie 7.5 Å or more apart and hardly couple, so they would be paramagnetic at all but the lowest temperatures."], "on_the_method": {"known_error": "We have no test on magnets or on bands as narrow as its holes', whose masses depend strongly on the functional, and whose real carriers often hop as small polarons."}}, "run_times": {"this_property": ["r²SCAN+rVV10 single point with band energies, 5 runs (11 atoms, 100 k-points, spin-polarised): from 28 s (bands at 55 k-points) to 3.1 min (bands at 320 k-points) on 16 vCPUs, summing to 9.0 min.", "BoltzTraP2, band interpolation and Boltzmann transport (11 atoms, 9 bands, 568 irreducible k-points): 8 s on 4 vCPUs (AMD EPYC).", "Together these used 2.4 vCPU-hours."]}}